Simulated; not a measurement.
{"formula": "ZrCuAuAl", "space_group": "P-6m2", "property": "Mössbauer parameters", "of": {"nucleus": "197Au"}, "method": {"name": "r²SCAN", "program": "dft", "known_error": "Those of linear gold(I) were 11 to 38% too small, and those of square-planar gold(III) up to 1.9 mm/s off, most of all where the measured one is near zero."}, "notes": ["Spin–orbit coupling is left out, which can move the gradients at and beside Au. In our tests it moved some heavy elements' by next to nothing, and Bi's in Bi₂Se₃ by over half.", "The line was fitted to shifts from −1.47 to +2.45 mm/s, so one outside that range may be further off."], "values": {"sites": {"Au": {"isomer_shift_mm_per_s": null, "quadrupole_splitting_mm_per_s": 0.17, "Vzz_1e21_V_per_m2": 1.57, "asymmetry": 0, "Vzz_axis": "along c (along its bonds to Au and Zr)"}}}, "structure": {"cell": {"a": 4.312, "c": 8.406}, "sites": [["Zr", "1a", 0, 0, 0], ["Zr", "1d", "1/3", "2/3", 0.5], ["Cu", "2g", 0, 0, 0.3453], ["Au", "2h", "1/3", "2/3", 0.1681], ["Al", "2i", "2/3", "1/3", 0.277]], "relaxed_in": "r²SCAN", "starting_structure": "a calculated one from the Open Quantum Materials Database"}, "ground_state": {"method": "r²SCAN", "program": "dft", "energy_above_hull_meV_per_atom": 26, "magnetic_order": "none"}, "notes_on_the_results": {"notes": ["The parameters are for atoms at rest. Velocities are for the γ ray of 77.3 keV. The splitting has the sign of eQVzz, for the ground level's tabulated quadrupole moment Q of +547 mb (Stone, IAEA, INDC(NDS)-0833, 2021).", "At Au the isomer shift comes out as +4.79 mm/s.", "By Löwdin's projections in the DFT code, Au's d orbitals hold 9.51 electrons, and dxy + dx²−y² − (dxz + dyz)/2 − dz² is +0.02, with z along the axis of Vzz. These counts move charge from anions to cations, so they compare only between sites with like neighbours, and to about 0.03 electron. A positive imbalance makes Vzz more positive, but uneven p orbitals, which aren't counted, often outweigh it.", "The isomer shift is against a source in Pt, from the density at the nucleus by a straight line that is fitted to the measured shifts of 12 sites. It misses those by nearly a fifth of their range, so the shift isn't given as a value."]}, "run_times": {"this_property": ["r²SCAN single point with electric field gradients (8 atoms, 3,610 k-points): 2.3 min on 4 vCPUs (Intel Xeon).", "r²SCAN single point with electric field gradients on a coarser k-mesh as a check (8 atoms, 1,800 k-points): 2.1 min on 4 vCPUs (Intel Xeon).", "r²SCAN single point (8 atoms, 864 k-points): 23 s on 4 vCPUs (AMD EPYC).", "Together these used 19 vCPU-minutes."]}}